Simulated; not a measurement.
{"formula": "C12H24CuN10O8", "space_group": "P-1", "property": "effective masses", "method": {"name": "r²SCAN+rVV10 without spin–orbit coupling or phonons, as the bare bands' conductivity masses, averaged over each edge's carriers at 300 K", "program": "The DFT code and BoltzTraP2 26.3.1"}, "notes": ["A carrier's mass is the harmonic mean over directions.", "The distance to the next band is the least at one k-point, among the states within 0.1 eV of the edge.", "A density-of-states mass is that of one band with both spins which would hold as many carriers.", "The moments are held in their order, which a real crystal may have lost at 300 K. Another order, even of nearly the same energy, can halve or double a heavy mass.", "Values are capped at 50 mₑ. A heavier mass is only rough, and the interpolation's noise can make it far too light.", "Coordinates of k are in the reciprocal axes of the conventional cell.", "The remaining notes are on the crystal's structure and ground state.", "r²SCAN binds monovalent Cu in oxides too weakly against divalent Cu and the metal, by about 0.1 eV for each Cu atom in our test against measurement. So it makes Cu₂O unstable against CuO and Cu, though the real one is stable.", "Without a U, the gap in r²SCAN+rVV10 of a compound with moments on an open d shell can be several times too narrow.", "r²SCAN+rVV10 can choose the wrong magnetic order, or give one to a crystal that really has none."], "caution": "Some of these results are doubtful; see the notes after them.", "structure": {"cell": {"a": 6.673, "b": 8.021, "c": 9.621, "alpha": 83.65, "beta": 81.84, "gamma": 71.45}, "sites": [["Cu", "1a", 0, 0, 0], ["C", "2i", 0.1092, 0.9049, 0.7055], ["C", "2i", 0.1317, 0.6677, 0.8684], ["C", "2i", 0.1619, 0.7972, 0.5947], ["C", "2i", 0.184, 0.5515, 0.7637], ["C", "2i", 0.1985, 0.616, 0.6232], ["C", "2i", 0.2507, 0.4963, 0.5112], ["O", "2i", 0.2072, 0.1212, 0.9225], ["O", "2i", 0.2634, 0.7943, 0.1422], ["O", "2i", 0.3661, 0.319, 0.0346], ["O", "2i", 0.4792, 0.9459, 0.2839], ["N", "2i", 0.0925, 0.842, 0.8405], ["N", "2i", 0.2494, 0.5446, 0.3733], ["N", "2i", 0.3062, 0.3201, 0.533], ["N", "2i", 0.3058, 0.3945, 0.3108], ["N", "2i", 0.3391, 0.2611, 0.4057], ["H", "2i", 0.0796, 0.0461, 0.6878], ["H", "2i", 0.1209, 0.6209, 0.9782], ["H", "2i", 0.1769, 0.8533, 0.4875], ["H", "2i", 0.2104, 0.4126, 0.7923], ["H", "2i", 0.2387, 0.7098, 0.2195], ["H", "2i", 0.2632, 0.1892, 0.9809], ["H", "2i", 0.3258, 0.0696, 0.8503], ["H", "2i", 0.3291, 0.8643, 0.1878], ["H", "2i", 0.3591, 0.3465, 0.1328], ["H", "2i", 0.4262, 0.0551, 0.3351], ["H", "2i", 0.4427, 0.1494, 0.6511], ["H", "2i", 0.4883, 0.7053, 0.0117]], "relaxed_in": "r²SCAN+rVV10", "starting_structure": "a measured one from the Crystallography Open Database"}, "values": {"electron_mass_mₑ": 38, "electron_masses_by_direction_mₑ": {"along b": 14, "at 11° from the normal to the ab plane": "over 50", "at 18° from the normal to the bc plane": "over 50"}, "electron_density_of_states_mass_mₑ": 10, "effective_density_of_conduction_states_at_300_K_per_cm3": 8.3e+20, "conduction_bottom_at": "zone-boundary point k = (0.5, 0.5, 0)", "distance_to_the_next_conduction_band_of_its_spin_eV": 0.81, "distance_to_the_conduction_bottom_of_the_other_spin_eV": 0.79, "hole_mass_mₑ": "over 50", "hole_masses_by_direction_mₑ": {"at 10° from a": "over 50", "at 24° from [01−1]": "over 50", "at 11° from [1−1−1]": "over 50"}, "hole_density_of_states_mass_mₑ": 14, "effective_density_of_valence_states_at_300_K_per_cm3": 1.3e+21, "valence_top_at": "zone-boundary point k = (0, 0.5, 0.5)", "distance_to_the_next_valence_band_of_its_spin_eV": 0.65, "distance_to_the_valence_top_of_the_other_spin_eV": 0.15}, "ground_state": {"method": "r²SCAN+rVV10", "program": "dft", "energy_above_hull_meV_per_atom": 197, "magnetic_order": "ferromagnetic", "kind_of_order_is_decided_in_this_method": false}, "notes_on_the_results": {"notes": ["The conduction band comes within 0.02 eV of its bottom at the zone-boundary point k = (0, 0.5, 0.5) too.", "Electrons, whose edge lies at the zone-boundary point k = (0.5, 0.5, 0): 14.3 mₑ along b, 120 at 11° from the normal to the ab plane and 970 at 18° from the normal to the bc plane, with a harmonic mean of 38.0. Their band comes within 0.02 eV of that edge at the zone-boundary point k = (0, 0.5, 0.5), where the gap counts as direct. Their density-of-states mass, that of one band with both spins which would hold as many carriers as all their valleys do, is 10.3 mₑ. At the edge's own wavevector, the next band of its spin lies 0.88 eV higher. Among the states within 0.1 eV of the edge, that vertical distance falls to about 0.81 eV. The other spin's edge lies about 0.79 eV higher.", "Holes, whose edge lies at the zone-boundary point k = (0, 0.5, 0.5): 130 mₑ at 10° from a, 220 at 24° from [01−1] and 400 at 11° from [1−1−1], with a harmonic mean of 200. Their density-of-states mass, that of one band with both spins which would hold as many carriers as all their valleys do, is 13.7 mₑ. At the edge's own wavevector, the next band of its spin lies 0.71 eV lower. Among the states within 0.1 eV of the edge, that vertical distance falls to about 0.65 eV. The other spin's edge lies about 0.15 eV lower.", "HSE06 puts the conduction bottom at zone-boundary point k = (0, 0.5, 0.5), so the electrons' masses may differ from these.", "HSE06 puts the valence top at zone-boundary point k = (0, 0, 0.5), so the holes' masses may differ from these.", "The gap of these bands, 1.97 eV, is well under HSE06's, 4.23, but HSE06 can overstate the gaps of such compounds, so either may be the nearer.", "The remaining notes are on the crystal's structure and ground state.", "Its volume ends 6% smaller than in the measured structure from which it began. The calculation leaves out thermal and zero-point expansion.", "The magnetic order is undecided, since the lowest states are too close to rank with confidence."], "on_the_method": {"known_error": "We have no test on magnets or on crystals of molecules or on bands as narrow as its electrons' and holes', whose masses depend strongly on the functional, and whose real carriers often hop as small polarons."}}, "run_times": {"this_property": ["r²SCAN+rVV10 single point with band energies, 5 runs (55 atoms, 96 k-points, spin-polarised): from 38 s (bands at 61 k-points) to 3.1 min (bands at 320 k-points) on 16 vCPUs, summing to 7.1 min.", "BoltzTraP2, band interpolation and Boltzmann transport (55 atoms, 3 bands, 61 irreducible k-points): 3 s on 4 vCPUs (AMD EPYC).", "Together these used 1.9 vCPU-hours."]}}